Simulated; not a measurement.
{"formula": "SrGa2O4", "space_group": "Ama2", "property": "elastic stiffness", "method": {"name": "r²SCAN, from the stresses under small strains with the atoms relaxed, at 0 K", "program": "dft", "known_error": "In our tests of r²SCAN on semiconductors and insulators without moments, the bulk modulus was typically 6% from the measured one (167 crystals), and the shear modulus 4%, mostly too high (57)."}, "notes": ["The remaining notes are on the crystal's structure and ground state.", "The gap in r²SCAN is typically 20 to 30% too narrow, by our tests."], "caution": "Some of these results are doubtful; see the notes after them.", "values": {"bulk_modulus_GPa": null, "shear_modulus_GPa": null, "young_modulus_GPa": null, "poisson_ratio": null, "elastically_stable": null, "elastic_constants_GPa": null, "density_g_per_cm3": 4.71}, "structure": {"cell": {"a": 8.59, "b": 8.982, "c": 5.317}, "sites": [["Sr", "4b", 0.25, 0.0053, 0], ["Ga", "8c", 0.0524, 0.1767, 0.4589], ["O", "4a", 0, 0, 0.3057], ["O", "4b", 0.25, 0.2195, 0.343], ["O", "8c", 0.0544, 0.1711, 0.8029]], "relaxed_in": "r²SCAN", "starting_structure": "a calculated one from the Open Quantum Materials Database"}, "ground_state": {"method": "r²SCAN", "program": "dft", "energy_above_hull_meV_per_atom": 28, "magnetic_order": "none"}, "notes_on_the_results": {"notes": ["A strain of about 1% moves atoms by up to 0.47 Å, and that cell ends about 5 meV per atom below the relaxed crystal. So the crystal is unstable, or only a small barrier keeps it from a lower structure, and there are no reliable elastic constants. Atoms of the site O3, counting that element's sites in the structure's order, move furthest, one of them roughly along [110], under the strain ε₂ = −1%, ε₅ = +1.5% (x along a and y in the plane of a and b).", "A linear fit to the stresses all the same gives, in GPa, C₁₁ = 133, C₁₂ = 48.6, C₁₃ = 36.5, C₂₂ = 133, C₂₃ = 58.5, C₃₃ = 158, C₄₄ = 30.7, C₅₅ = −25.8, C₆₆ = 36.3 (atoms relaxed under strains of about 1%, x along a and y in the plane of a and b). By those the crystal would be mechanically unstable, but such a fit can't show that it is. These numbers may be far off, and don't count as results.", "That fit includes the lower structure's stress, so its numbers aren't this crystal's.", "The remaining notes are on the crystal's structure and ground state.", "The crystal lies 28 meV per atom above another structure of this formula, one from the Materials Project in space group P2_1/c."]}, "run_times": {"this_property": ["r²SCAN relaxation in a fixed cell for the elastic constants, 6 runs (14 atoms, 108 k-points): from 17 s to 29 s (both of those: 4 steps) on 16 vCPUs (AMD EPYC), summing to 2.5 min."]}}